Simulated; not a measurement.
{"formula": "Ag5In2Ga2", "space_group": "C2/m", "property": "Bader charges", "method": {"name": "r²SCAN, with Bader's analysis of the density", "program": "our DFT code", "known_error": "In our tests on over 100 crystals, our DFT code's and VASP's mean charges of an element differed by 0.01 e in the median, and by about 0.3 e at most, in perchlorates, where our DFT code's match a calculation with all the electrons."}, "notes": ["Sites are numbered by element in the order of the structure's list, and are given only where an element's atoms differ by 0.05 e or more.", "A Bader charge is not an oxidation state: in a salt it's usually smaller, and in an alloy it also counts how the atoms share the space.", "Our own script averages the atoms' charges, and gives any maximum of the density on a bond between two like atoms of a non-metal or metalloid to those atoms.", "Electrons between the atoms, as in an electride, count as an atom's unless the density has a maximum there."], "structure": {"cell": {"a": 14.322, "b": 4.838, "c": 4.991, "beta": 94.7}, "sites": [["Ag", "2a", 0, 0, 0], ["Ag", "4i", 0.1011, 0, 0.5161], ["Ag", "4i", 0.3011, 0, 0.6384], ["In", "4i", 0.4235, 0, 0.2007], ["Ga", "4i", 0.2045, 0, 0.087]], "relaxed_in": "r²SCAN", "starting_structure": "a calculated one from the Alexandria database"}, "values": {"mean_charges_e": {"Ag": -0.19, "In": 0.34, "Ga": 0.15}, "charges_of_unlike_sites_e": {"Ag1": -0.26, "Ag2": -0.16, "Ag3": -0.2}, "mean_basin_volumes_Å3": {"Ag": 19.2, "In": 21.3, "Ga": 16.9}}, "ground_state": {"method": "r²SCAN", "program": "our DFT code", "energy_above_hull_meV_per_atom": 61, "magnetic_order": "none"}, "run_times": {"this_property": ["Our DFT code, r²SCAN single point with Bader charges (9 atoms, 540 k-points): 14 s on 16 vCPUs (AMD EPYC)."]}}